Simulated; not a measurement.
{"formula": "Mg6SiO8", "space_group": "Fm-3m", "property": "infrared spectrum", "method": {"name": "r²SCAN, from the harmonic vibrations at Γ and the Born charges", "program": "dft", "known_error": "In our tests of r²SCAN on 200 measured infrared and Raman lines of 41 crystals, half of the frequencies were within 1.6% and nine in ten within 7%, soft ones worst, but no intensity was compared with a measurement."}, "notes": ["By symmetry, the optical modes are A1g + Eg + 2T2g, seen in Raman spectra alone; 6T1u, seen in infrared spectra alone; and A2u + Eu + T1g + 3T2u, seen in neither.", "The lines are at their harmonic, transverse frequencies. Stability away from Γ wasn't calculated. Intensities are areas, averaged over directions and for a mole of the formula as it's written. A relative one has the largest as 100, and is null where symmetry forbids the line. Only the main shares of the kinetic energy are given. A line with no motion named may still stretch bonds.", "The remaining notes are on the crystal's structure and ground state.", "The gap in r²SCAN is typically 20 to 30% too narrow, by our tests."], "values": {"infrared_active_lines": 6, "strongest_line_cm-1": 432, "its_intensity_km_per_mol": 4980, "total_intensity_km_per_mol": 9269, "highest_polar_longitudinal_frequency_cm-1": 806, "lines": [{"frequency_cm-1": 221, "symmetry": "T2u", "relative_intensity": null, "raman_active": false, "kinetic_energy": "Mg 97%"}, {"frequency_cm-1": 308, "symmetry": "Eu", "relative_intensity": null, "raman_active": false, "kinetic_energy": "Mg 100%"}, {"frequency_cm-1": 311, "symmetry": "T1u", "relative_intensity": 6, "raman_active": false, "kinetic_energy": "Mg 52%, Si 31%, O 18%"}, {"frequency_cm-1": 312, "symmetry": "T2u", "relative_intensity": null, "raman_active": false, "kinetic_energy": "Mg 90%"}, {"frequency_cm-1": 379, "symmetry": "T1g", "relative_intensity": null, "raman_active": false, "kinetic_energy": "O 100%", "motion": "turns SiO₆ groups"}, {"frequency_cm-1": 396, "symmetry": "T1u", "relative_intensity": 26, "raman_active": false, "kinetic_energy": "Mg 80%, O 16%"}, {"frequency_cm-1": 415, "symmetry": "Eg", "relative_intensity": null, "raman_active": true, "kinetic_energy": "O 100%", "motion": "stretches Si–O antisymmetrically"}, {"frequency_cm-1": 424, "symmetry": "T2g", "relative_intensity": null, "raman_active": true, "kinetic_energy": "O 100%", "motion": "stretches Mg–O"}, {"frequency_cm-1": 432, "symmetry": "T1u", "relative_intensity": 100, "raman_active": false, "kinetic_energy": "Mg 69%, O 31%", "motion": "stretches Mg–O"}, {"frequency_cm-1": 486, "symmetry": "T1u", "relative_intensity": 18, "raman_active": false, "kinetic_energy": "O 78%, Mg 22%", "motion": "stretches Mg–O"}, {"frequency_cm-1": 498, "symmetry": "T2u", "relative_intensity": null, "raman_active": false, "kinetic_energy": "O 88%", "motion": "bends SiO₆ groups"}, {"frequency_cm-1": 578, "symmetry": "A2u", "relative_intensity": null, "raman_active": false, "kinetic_energy": "Mg 100%"}, {"frequency_cm-1": 613, "symmetry": "T1u", "relative_intensity": 4, "raman_active": false, "kinetic_energy": "O 86%"}, {"frequency_cm-1": 632, "symmetry": "T2g", "relative_intensity": null, "raman_active": true, "kinetic_energy": "O 100%", "motion": "bends SiO₆ groups"}, {"frequency_cm-1": 659, "symmetry": "A1g", "relative_intensity": null, "raman_active": true, "kinetic_energy": "O 100%", "motion": "stretches Si–O symmetrically"}, {"frequency_cm-1": 664, "symmetry": "T1u", "relative_intensity": 32, "raman_active": false, "kinetic_energy": "Si 48%, O 29%, Mg 23%"}]}, "structure": {"cell": {"a": 8.307}, "sites": [["Mg", "24d", 0, 0.25, 0.25], ["Si", "4a", 0, 0, 0], ["O", "8c", 0.25, 0.25, 0.25], ["O", "24e", 0.2188, 0, 0]], "relaxed_in": "r²SCAN", "starting_structure": "a calculated one from the Alexandria database"}, "ground_state": {"method": "r²SCAN", "program": "dft", "energy_above_hull_meV_per_atom": 45, "magnetic_order": "none"}, "notes_on_the_results": {"notes": ["The Born charges, as means over directions and each element's atoms, are 1.97 for Mg, 3.34 for Si and −1.89 for O. A flat surface's strongest phonon polariton, at which the permittivity is −1, lies at 754 cm⁻¹."]}, "run_times": {"this_property": ["r²SCAN DFPT Γ-point phonons, permittivity and Born charges with their ground state (15 atoms, 4×4×4 k-mesh, 4×4×4 k-mesh for the density and further k-points of its own for the field's response): 17 s on 16 vCPUs (AMD EPYC)."]}}